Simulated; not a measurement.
{"formula": "YCuZn4", "space_group": "Pmma", "property": "relaxed structure and formation energy", "method": {"name": "r²SCAN", "program": "dft", "known_error": "On alloys and other crystals with few anions or none in our tests, it missed measured formation enthalpies by 0.05 eV per atom and volumes by 1.5% on average. Its competing phases and elements may have used any of our builds. Put on one zero, their energies agreed within 0.13 meV per atom in nine of ten, but about one magnetic run in fifty ended in another state."}, "notes": ["A learned potential took the relaxation's first steps, and DFT finished it. No distortion of lower symmetry was looked for, except any that an order of spins or orbitals brings, so the crystal may be unstable against one.", "The hull is built from a list of measured and predicted phases of these elements, in the same method. Most of those were relaxed by a learned potential and then loosely by DFT, which in a few left the potential's cell as it was.", "In our tests the cohesive energies of 22 transition metals missed by 0.4 eV per atom on average, and a compound carries its elements' errors in proportion.", "The states at the Fermi level are averaged over about 0.1 eV.", "A label such as Zn1 counts that element's sites, in the structure's order.", "The formation energy is relative to hcp Y (ferromagnetic in r²SCAN, unlike the real metal; the moments lower that metal by about 40 meV per Y atom), fcc Cu and hcp Zn."], "structure": {"cell": {"a": 7.202, "b": 4.01, "c": 6.836}, "sites": [["Y", "2e", 0.25, 0, 0.3768], ["Cu", "2e", 0.25, 0, 0.784], ["Zn", "2a", 0, 0, 0], ["Zn", "2f", 0.25, 0.5, 0.0463], ["Zn", "4j", 0.0607, 0.5, 0.6913]], "relaxed_in": "r²SCAN", "before_relaxation": {"source": "a calculated one from the Alexandria database", "space_group": "Pmma", "cell": {"a": 7.588, "b": 3.929, "c": 6.886}, "sites": [["Y", "2e", 0.25, 0, 0.3797], ["Cu", "2e", 0.25, 0, 0.7901], ["Zn", "2a", 0, 0, 0], ["Zn", "2f", 0.25, 0.5, 0.0502], ["Zn", "4j", 0.0558, 0.5, 0.6906]]}}, "values": {"formation_energy_eV_per_atom": -0.28, "energy_above_hull_meV_per_atom": 65, "cohesive_energy_eV_per_atom": 2.6, "band_gap_eV": 0.0, "states_at_fermi_level_per_eV_per_atom": 0.4, "unenhanced_sommerfeld_coefficient_mJ_per_K2_per_mol_of_atoms": 0.94, "density_g_per_cm3": 6.96, "volume_Å3_per_atom": 16.45, "magnetic_order": "none", "dimensions_of_bonding": 3, "is_polar": false, "nearest_neighbours_Å": {"Cu–Zn": 2.33, "Y–Cu": 2.78}, "neighbours": {"Y": "1 Cu at 2.78 Å and 12 Zn at 3.02 to 3.24 Å", "Cu": "8 Zn (2 at 2.33, 4 at 2.51 and 2 at 2.69 Å) and 1 Y at 2.78 Å", "Zn1": "2 Cu at 2.33 Å (180° apart), 8 Zn (4 at 2.71 and 4 at 2.94 Å) and 2 Y at 3.14 Å", "Zn2": "2 Cu at 2.69 Å, 8 Zn (4 at 2.71, 2 at 2.78 and 2 at 2.87 Å) and 2 Y at 3.02 Å [distorted cuboctahedron]", "Zn3": "2 Cu at 2.51 Å, 6 Zn at 2.73 to 2.94 Å and 4 Y (2 at 3.04 and 2 at 3.24 Å)"}, "shortest_distances_of_other_pairs_Å": {"Y–Y": 3.98}, "lowest_mixture_of_other_formulas": [{"formula": "Y2Cu3Zn14", "space_group": "R-3m", "share_of_atoms": 0.396, "formation_energy_eV_per_atom": -0.3, "structure_is_from": "our own calculations"}, {"formula": "YCu2Zn3", "space_group": "P6/mmm", "share_of_atoms": 0.312, "formation_energy_eV_per_atom": -0.342, "structure_is_by_analogy": true}, {"formula": "YZn3", "space_group": "Pnma", "share_of_atoms": 0.292, "formation_energy_eV_per_atom": -0.407, "structure_is_from": "the Materials Project"}], "energy_above_that_mixture_meV_per_atom": 65}, "notes_on_the_results": {"notes": ["Another structure of this formula, one built by analogy in space group Cmmm, lies 40 meV per atom above the crystal.", "No lower state came from starting with parallel or opposed spins."]}, "run_times": {"relaxation_and_ground_state": ["The learned potential PET-MAD, first guess at the structure, which DFT may not use (12 atoms): 13 s on 4 vCPUs (AMD EPYC).", "r²SCAN single point, 8 runs (12 atoms): from 13 s (192 k-points, light settings) to 67 s (450 k-points) on 4 vCPUs (Intel Xeon), summing to 3.6 min.", "r²SCAN single point, 4 runs (24 atoms, spin-polarised, light settings): from 10 s to 41 s (both of those: 96 k-points) on 16 vCPUs, summing to 91 s.", "r²SCAN relaxation, 2 runs (12 atoms, 5 steps): 9 s (450 k-points) and 22 s (192 k-points) on 16 vCPUs.", "r²SCAN single point with band energies (12 atoms, 224 k-points, bands at 204 k-points): 7 s on 16 vCPUs (AMD EPYC).", "Together these used 50 vCPU-minutes."]}}